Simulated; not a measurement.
{"formula": "Ti3Pd4Si4", "space_group": "Immm", "property": "magnetic ground state among collinear orders", "method": {"name": "r²SCAN", "program": "dft", "known_error": "On metals with no moment on V to Ni or in an f shell in our tests, it told rightly whether a magnet has a net moment or is an antiferromagnet in 4 of 7, gave moments to 7 of 18 that have no magnetic order, and made weak magnets' moments several times too large. Its competing phases and elements may have used any of our builds. Put on one zero, their energies agreed within 0.13 meV per atom in nine of ten, but about one magnetic run in fifty ended in another state."}, "notes": ["The moments are spins alone, and a site's is that within a sphere whose radius is about 0.4 of its atom's shortest bond.", "A label such as Ti1 counts that element's sites, in the structure's order."], "caution": "Some of these results are doubtful; see the notes after them.", "structure": {"cell": {"a": 3.852, "b": 6.763, "c": 12.664}, "sites": [["Ti", "2a", 0, 0, 0], ["Ti", "4j", 0.5, 0, 0.383], ["Pd", "8l", 0, 0.2961, 0.3271], ["Si", "4h", 0, 0.1796, 0.5], ["Si", "4i", 0, 0, 0.2158]], "relaxed_in": "r²SCAN", "starting_structure": "a calculated one from the Alexandria database"}, "values": {"magnetic_order": "antiferromagnetic", "kind_of_order_is_decided_in_this_method": false, "net_moment_μB_per_formula_unit": 0.0, "site_moments_μB": {"Ti1": [0.53, -0.53], "Ti2": [0.03, -0.03]}, "list_of_orders": [{"order": "the ground state's order (spins opposed in all of the Ti1–Ti1 pairs at 3.86 Å and none at 6.75 Å)", "energy_meV_per_magnetic_atom": -2.8}, {"order": "no moments", "energy_meV_per_magnetic_atom": 0}]}, "ground_state": {"method": "r²SCAN", "program": "dft", "energy_above_hull_meV_per_atom": 74}, "notes_on_the_results": {"notes": ["By their coarse meshes of k-points, the list's energies can be several meV off.", "The magnetic order is undecided, since the lowest states are too close to rank with confidence. The values are for one of them. Spins are opposed in all of the Ti1–Ti1 pairs at 3.85 Å. The spins form alternating (101) layers, 3.7 Å apart. Only some starts reach its moments, and DFT often gives such a metal moments that the real one lacks, so this one's may not be real.", "This is the lowest state found from eight collinear starts. The list's distances and energies, per magnetic atom, are from rougher runs with fewer k-points, on the structure relaxed from parallel spins. With the two compared states relaxed and with the full k-points, this state lies 3.8 meV per magnetic atom below the state without moments. The atoms that count as magnetic here are 1/3 of the Ti."]}}